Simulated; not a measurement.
{"formula": "Y4W2Ge3C3", "space_group": "C2/c", "property": "plasma frequency and Fermi velocity", "method": {"name": "r²SCAN", "program": "The DFT code and BoltzTraP2 26.3.1", "known_error": "In our tests on 28 metals, its plasma frequencies missed the measured ones by 13% in the median and were mostly too high, most of all in the magnets Fe and FeSn, at 1.7 and 2.6 times the measured."}, "notes": ["BoltzTraP2 interpolated the bands from 985 irreducible k-points. The sums over the Fermi surface are at 300 K, without spin–orbit coupling. The plasma frequency is Drude's, unscreened. All electrons are taken to have one mean free path λ, which isn't calculated. Correlations that make electrons heavier are left out."], "values": {"plasma_frequency_eV": 2.14, "rms_fermi_velocity_1e5_m_per_s": 2.83, "resistivity_times_mean_free_path_1e-16_ohm_m2": 34.3, "lowest_plasma_frequency_eV": 1.91, "highest_plasma_frequency_eV": 2.27, "resistivity_times_mean_free_path_along_best_axis_1e-16_ohm_m2": 31.4, "resistivity_times_mean_free_path_along_worst_axis_1e-16_ohm_m2": 38.0}, "structure": {"cell": {"a": 10.192, "b": 5.958, "c": 13.965, "beta": 104.43}, "sites": [["Y", "8f", 0.1181, 0.0727, 0.1037], ["Y", "8f", 0.2088, 0.0907, 0.3959], ["W", "8f", 0.0661, 0.4097, 0.9262], ["Ge", "4e", 0, 0.831, 0.25], ["Ge", "8f", 0.1267, 0.4611, 0.2472], ["C", "4c", 0.25, 0.25, 0], ["C", "8f", 0.0741, 0.2773, 0.5]], "relaxed_in": "r²SCAN", "starting_structure": "a calculated one from the Open Quantum Materials Database"}, "ground_state": {"method": "r²SCAN", "program": "dft", "energy_above_hull_meV_per_atom": 94, "magnetic_order": "none"}, "notes_on_the_results": {"notes": ["The plasma frequency is 2.27 eV at 4° from a, 2.21 along b and 1.91 at 4° from the normal to the ab plane, with a root mean square of 2.14. On their own k-mesh, these sums have 0.37 states per eV and atom at the Fermi level.", "The resistivity times λ is 31.4 × 10⁻¹⁶ Ω m² at 7° from the normal to the bc plane, 34.0 along b and 38.0 at 7° from c, with a harmonic mean of 34.3."]}, "run_times": {"this_property": ["r²SCAN single point with band energies, 7 runs (24 atoms, 120 k-points): from 21 s (bands at 148 k-points) to 2.6 min (bands at 985 k-points) on 16 vCPUs, summing to 11 min.", "BoltzTraP2, band interpolation and Boltzmann transport, 4 runs (24 atoms, 9 bands): from 3 s (57 irreducible k-points) to 5 s (985 irreducible k-points) on 4 vCPUs (Intel Xeon), summing to 14 s.", "Together these used 3.0 vCPU-hours."]}}